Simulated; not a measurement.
{"formula": "Pd6AuAl", "space_group": "P4/mmm", "property": "electric field gradients and quadrupole couplings", "method": {"name": "r²SCAN", "program": "our DFT code", "known_error": "These runs use's own PAW data, which differ from the ground state's."}, "notes": ["The gradients are for atoms at rest. Vzz is the tensor's principal value of largest size. A coupling is the size of eQVzz/h, for the isotope's tabulated quadrupole moment Q (Stone, IAEA, INDC(NDS)-0833, 2021). A site's number counts its element's sites in the structure's order.", "Spin–orbit coupling is left out, which can move the gradients at and beside Au. In our tests it moved some heavy elements' by next to nothing, and Bi's in Bi₂Se₃ by over half."], "caution": "Some of these results are doubtful; see the notes after them.", "values": {"sites": {"Pd1": {"Vzz_1e21_V_per_m2": 3.28, "asymmetry": 0.0, "isotope": "105Pd", "quadrupole_coupling_size_MHz": 52.3, "highest_NQR_line_MHz": 15.7}, "Pd2": {"Vzz_1e21_V_per_m2": -1.85, "asymmetry": 0.0, "isotope": "105Pd", "quadrupole_coupling_size_MHz": 29.5, "highest_NQR_line_MHz": 8.84}, "Pd3": {"Vzz_1e21_V_per_m2": 2.07, "asymmetry": 0.5, "isotope": "105Pd", "quadrupole_coupling_size_MHz": 33.0, "highest_NQR_line_MHz": 9.47}, "Au": {"Vzz_1e21_V_per_m2": 2.4, "asymmetry": 0.0, "Vzz_axis": "along c", "isotope": "197Au", "quadrupole_coupling_size_MHz": 31.8, "highest_NQR_line_MHz": 15.9}, "Al": {"Vzz_1e21_V_per_m2": -0.42, "asymmetry": 0.0, "isotope": "27Al", "quadrupole_coupling_size_MHz": 1.5, "highest_NQR_line_MHz": 0.449}}}, "structure": {"cell": {"a": 3.96, "c": 7.659}, "sites": [["Pd", "1a", 0, 0, 0], ["Pd", "1b", 0, 0, 0.5], ["Pd", "4i", 0, 0.5, 0.2618], ["Au", "1c", 0.5, 0.5, 0], ["Al", "1d", 0.5, 0.5, 0.5]], "relaxed_in": "r²SCAN", "starting_structure": "a calculated one from the Alexandria database"}, "ground_state": {"method": "r²SCAN", "program": "our DFT code", "energy_above_hull_meV_per_atom": 28, "magnetic_order": "none"}, "notes_on_the_results": {"notes": ["At Au, a coarser mesh of k-points changes the gradient by 5%.", "By Löwdin's projections in our DFT code, Au's d orbitals hold 9.69 electrons, and dxy + dx²−y² − (dxz + dyz)/2 − dz² is 0.00, with z along the axis of Vzz. These counts move charge from anions to cations, so they compare only between sites with like neighbours, and to about 0.03 electron. A positive imbalance makes Vzz more positive, but uneven p orbitals, which aren't counted, often outweigh it.", "The gradient at Pd1, Pd2 and Pd3 is what is left of large parts that cancel. In our repeats of gradients over 0.3 × 10²¹ V/m² that passed our other checks, our DFT code's and VASP's sizes differed by over a quarter at 3 of 36 sites of Pd.", "The gradient at Au is less sure than the known error says. Those of linear gold(I) were 11 to 38% too small, and those of square-planar gold(III) up to 1.9 mm/s off, most of all where the measured one is near zero.", "At Pd1, Pd2, Pd3 and Al, a coarser mesh of k-points may change the gradient by up to a quarter, or by 0.04 × 10²¹ V/m² where it is small."]}, "run_times": {"this_property": ["Our DFT code, r²SCAN single point with electric field gradients (8 atoms, 3,150 k-points): 70 s on 4 vCPUs (Intel Xeon).", "Our DFT code, r²SCAN single point with electric field gradients on a coarser k-mesh as a check (8 atoms, 1,536 k-points): 65 s on 4 vCPUs (Intel Xeon).", "Our DFT code, r²SCAN single point (8 atoms, 810 k-points): 22 s on 4 vCPUs (AMD EPYC).", "Together these used 10 vCPU-minutes."]}}